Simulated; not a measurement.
{"formula": "Sr2Ti2SbAsOF2", "space_group": "I4mm", "property": "refractive index and optical absorption", "method": {"name": "r²SCAN by independent particles, moved to HSE06's gap, without excitons, local fields, phonons or spin–orbit coupling", "program": "dft", "known_error": "We have no test on magnets, and in our tests on 54 other crystals with direct gaps over 1.2 eV, it missed the refractive index measured below the gap by 3% on average."}, "notes": ["In a magnet one shift for all transitions is crude, and those within an ion's own shell, which colour many such crystals, are missing. Its magnetic order, with its orbitals, has less symmetry than the given structure, and so adds to any difference between polarisations. Domains, or warmth, would average that part out. If p, d or f levels of Sb form a band edge, spin–orbit coupling mixes them, which can brighten a weak or forbidden transition, though not one that parity forbids, and can shrink the spread between polarisations.", "HSE06 can hold up moments and open a false gap in a compound that is really a metal, as many with one d electron or a mixed valence are.", "The onsets share the error of HSE06's gap. In our tests on seven magnetic oxides of Ti or V, HSE06's gap was 0.9 to 2.2 eV wider than the measured one.", "The remaining notes are on the crystal's structure and ground state.", "r²SCAN can choose the wrong magnetic order, or give one to a crystal that really has none."], "caution": "Some of these results are doubtful; see the notes after them.", "structure": {"cell": {"a": 4.087, "c": 20.195}, "sites": [["Sr", "2a", 0, 0, 0], ["Sr", "2a", 0, 0, 0.3612], ["Ti", "4b", 0, 0.5, 0.1655], ["Sb", "2a", 0, 0, 0.766], ["As", "2a", 0, 0, 0.5784], ["O", "2a", 0, 0, 0.1615], ["F", "4b", 0, 0.5, 0.4287]], "relaxed_in": "r²SCAN", "starting_structure": "a calculated one from the Open Quantum Materials Database"}, "values": {"refractive_index_at_long_wavelengths": 4.57, "electronic_permittivity": 20.9, "refractive_index_at_589_nm": 2.61, "refractive_index_at_589_nm_by_polarisation": {"across c": 2.38, "along c": 3.09}, "birefringence_at_long_wavelengths": 2.492, "birefringence_at_589_nm": 0.717, "abbe_number": null, "onset_of_direct_absorption_at_1_per_μm_eV": 0.51, "onset_above_band_gap_eV": 0.18, "onset_of_direct_absorption_at_10_per_μm_eV": 0.6, "direct_absorption_at_589_nm_per_μm": 17, "efficiency_of_an_ideal_solar_cell_0.5_μm_thick_by_direct_absorption_percent": 6.1}, "ground_state": {"method": "r²SCAN", "program": "dft", "energy_above_hull_meV_per_atom": 0, "magnetic_order": "antiferromagnetic"}, "notes_on_the_results": {"notes": ["Every transition is moved up by 0.17 eV, which makes the least direct gap 0.47 eV, as in HSE06. The band gap in HSE06 is 0.33 eV, and without phonons nothing is absorbed between the two.", "The transition across r²SCAN's least direct gap is forbidden or nearly so: its Kane energy 2|p|²/m is under 0.01 eV. The first transition at that point whose mean Kane energy is 1 eV or more lies 0.33 eV higher.", "Some polarisation reaches 1 per μm at 0.50 eV, and at 1.37 eV all of them do, a spread of 0.87 eV. By axis, it is first reached at 0.50 eV across c and 1.37 eV along c.", "Up to 7 eV, the mean ε₂, smoothed by 0.1 eV, has peaks of 28 at 0.8 eV, 9.4 at 3.3 eV and 6.2 at 6.3 eV.", "Light of 589 nm lies above the direct gap, so the index there is the real part of a complex one, which we haven't tested and which can change fast with the wavelength. The mean index rises by 0.4032 from 656 to 486 nm, for an Abbe number of 4.0, which doesn't count, since the crystal absorbs at or near those wavelengths.", "Sunlight (AM1.5G) offers 68.5 mA/cm² above the band gap of 0.33 eV, of which a film 500 nm thick on a mirror, with no reflection at its front, absorbs 66.5 by direct transitions. With only the radiative loss of a perfect absorber with that gap, a film's efficiency would be 6.1%.", "Where absorption is strong near so narrow a direct gap, a small error in that gap changes the index greatly, even at long wavelengths. So the index, the permittivity and any birefringence may be far off.", "The remaining notes are on the crystal's structure and ground state.", "In its magnetic order, a distortion shifts atoms by up to 0.03 Å, which is averaged out in the structure that is given.", "The ground state's band edges weren't searched for again with spin–orbit coupling, so its gap with that may be too wide.", "Without a U, the gap in r²SCAN of a compound with moments on an open d shell can be several times too narrow."]}, "run_times": {"this_property": ["HSE06 single point with band energies, 2 runs (36 atoms, 12 k-points, spin-polarised): 30 min (bands at 5 k-points) and 31 min (bands at 7 k-points) on 32 vCPUs.", "PBEsol+U single point, 2 runs (36 atoms, 9 k-points, spin-polarised): 28 to 34 s each on 4 vCPUs (AMD EPYC).", "PBEsol+U search for the lowest filling of the orbitals (36 atoms, 9 k-points, spin-polarised, light settings): 8.0 min on 16 vCPUs (AMD EPYC).", "HSE06 single point with band energies (36 atoms, 12 k-points, bands at 5 k-points, spin-polarised): 2.1 min on 32 vCPUs (AMD EPYC).", "r²SCAN single point with independent-particle optics (36 atoms, 98 k-points, 400 bands, k·p interpolation between the k-points, spin-polarised): 6.3 min on 16 vCPUs (AMD EPYC).", "r²SCAN single point with independent-particle optics (36 atoms, 98 k-points, 1 k-point for the optics, 123 empty bands, spin-polarised): 3.7 min on 16 vCPUs (AMD EPYC).", "Together these used 39 vCPU-hours."]}}